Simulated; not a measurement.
{"formula": "ScZrS2", "space_group": "R3m", "property": "Bader charges", "method": {"name": "r²SCAN, with Bader's analysis of the density", "program": "our DFT code", "known_error": "In our tests on over 100 crystals, our DFT code's and VASP's mean charges of an element differed by 0.01 e in the median, and by about 0.3 e at most, in perchlorates, where our DFT code's match a calculation with all the electrons."}, "notes": ["Sites are numbered by element in the order of the structure's list, and are given only where an element's atoms differ by 0.05 e or more.", "A Bader charge is not an oxidation state: in a salt it's usually smaller, and in an alloy it also counts how the atoms share the space.", "Our own script averages the atoms' charges, and gives any maximum of the density on a bond between two like atoms of a non-metal or metalloid to those atoms.", "Electrons between the atoms, as in an electride, count as an atom's unless the density has a maximum there."], "structure": {"cell": {"a": 3.55, "c": 19.591}, "sites": [["Sc", "3a", 0, 0, 0], ["Zr", "3a", 0, 0, 0.1704], ["S", "3a", 0, 0, 0.4161], ["S", "3a", 0, 0, 0.5867]], "relaxed_in": "r²SCAN", "starting_structure": "a calculated one from the Alexandria database"}, "values": {"mean_charges_e": {"Sc": 1.59, "Zr": 1.47, "S": -1.53}, "charges_of_unlike_sites_e": {"S1": -1.5, "S2": -1.57}, "mean_basin_volumes_Å3": {"Sc": 10.6, "Zr": 15.6, "S": 22.5}}, "ground_state": {"method": "r²SCAN", "program": "our DFT code", "energy_above_hull_meV_per_atom": 104, "magnetic_order": "none"}, "run_times": {"this_property": ["Our DFT code, r²SCAN single point with Bader charges (4 atoms, 3,200 k-points): 26 s on 4 vCPUs (Intel Xeon)."]}}